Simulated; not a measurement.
{"formula": "B13C2", "space_group": "R-3m", "property": "dilute substitutional solute", "of": {"solute": "Cu"}, "method": {"name": "r²SCAN supercell, relaxed in a fixed cell and corrected for its strain", "program": "dft", "known_error": "In pure non-magnetic metals, plain r²SCAN missed 22 measured heats of solution by 0.13 eV on average and up to 0.5, 32 changes of volume by 0.6 Å³ and up to 3.8, with transition metals' the worst, and 18 bindings with a vacancy by 0.07 eV and up to 0.2, and all three heats at saturation were 0.3 to 0.7 eV too high; no compound was checked."}, "notes": ["One atom of Cu took the place of one of C or B in a supercell of 105 atoms that repeats every 9.5 Å, and the atoms were relaxed in the fixed cell. Each of four unlike sites was calculated.", "No site between the atoms was calculated. Each relaxation kept its starting symmetry, so a lower form with less would have been missed. Zero-point motion and the entropy of vibrations are left out.", "An element's sites are numbered in the order in which the structure lists them."], "structure": {"cell": {"a": 5.646, "c": 12.091}, "sites": [["B", "3a", 0, 0, 0], ["B", "18h", 0.1054, 0.8946, 0.3868], ["B", "18h", 0.1616, 0.8384, 0.1418], ["C", "6c", 0, 0, 0.1189]], "relaxed_in": "r²SCAN", "starting_structure": "a calculated one from the Materials Project"}, "values": {"replaces": "C", "heat_of_solution_from_its_element_eV": 0.74, "chemical_potential_of_the_replaced_atom_for_that_heat_from_its_element_eV": -0.69, "heat_of_solution_at_saturation_eV": 0.74, "change_of_volume_Å3_per_solute_atom": -0.1}, "ground_state": {"method": "r²SCAN", "program": "dft", "energy_above_hull_meV_per_atom": 0, "magnetic_order": "none"}, "notes_on_the_results": {"notes": ["Its heat of solution on C is 0.74 eV, counted from fcc Cu (space group Fm-3m). That is for the growth of the host that favours the solute most, with a chemical potential, counted from the element at 0 K, of −0.69 eV for C, in equilibrium with elemental B. It would be 1.98 eV on B2, 1.98 eV on B1 and 2.19 eV on B3, in the growth that favours each. So those differences aren't site preferences. In a growth in which the host is poorest in C, the Cu prefers the site of C to that of B2 by 1.26 eV. In a growth in which the host is poorest in B, the Cu prefers the site of C to that of B2 by 1.10 eV. None of the compounds of Cu that were calculated would form first in that growth, so the heat at saturation is the same. The higher that is, the less dissolves.", "Relaxing moves the nearest atoms: 4 B by between 0.47 Å inwards and 0.14 Å outwards. By the cell's stress and the host's bulk modulus, each atom of Cu would hardly change the crystal's volume, by −0.1 Å³. The Cu has next to no moment."]}, "run_times": {"this_property": ["Choice of a supercell: 1 s on 16 vCPUs (AMD EPYC).", "r²SCAN single point, 11 runs: from 25 s (15 atoms, 1,232 k-points) to 5.6 min (105 atoms, 176 k-points) on 16 vCPUs (AMD EPYC), summing to 17 min.", "r²SCAN relaxation in a fixed cell, 8 runs (105 atoms, 3×3×3 k-mesh): from 22 s (7 steps) to 2.4 min (15 steps) on 16 vCPUs (AMD EPYC), summing to 8.2 min.", "Together these used 6.6 vCPU-hours.", "Its runs, timed or not, include those on the perfect crystal, but not any shared ones behind its elements' energies and its competing phases."]}}